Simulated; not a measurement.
{"material": "amorphous Ti₅₃Hf₂₇Mg₂₀ oxide", "family": "amorphous high-κ oxides", "design": {"base": "Ti", "second": "Hf", "second_percent": 27, "third": "Mg", "third_percent": 20, "fourth": null, "fourth_percent": 0, "nitrogen": 0}, "nominal_atomic_percent": {"Hf": 9.64, "Mg": 7.14, "O": 64.29, "Ti": 18.93}, "method": "One cell of this glass, which learned potentials quenched from the melt and DFT then relaxed. One cell's values scatter about the glass's. Springs kept the hot anions from pairing. So fast a quench leaves more disorder than a real glass has, and the composition may really crystallise or unmix. VASP then calculated the cells in r²SCAN+rVV10 at one k-point, without spin. A cell counts as relaxed if no force is over 0.15 eV/Å. A learned potential proposes how the ions follow a strain or a field, and directions in which it slides are pinned. That can leave one cell's modulus a fifth too high. The moduli are Voigt's averages, an upper bound. Neighbours are counted within 1.32 times the cation's usual distance to its three nearest anions, and their means are over the cations. The mean bond length averages each kind of bond's median. The formation energy is from the elements' crystals and molecules, whose runs had their own cutoff and k-meshes, with no correction. The electrons' responses are plain r²SCAN's. The spectrum is of independent electrons on a finer mesh, with the empty bands raised by HSE06's shift. Tauc's line is fitted where α is 30,000 to 200,000 per cm, and no gap is given where it ends well below the cells' lowest transitions. The index is at 633 nm, from ε∞ in a finite field, with that spectrum's dispersion.", "check_against_measurements": {"summary": "Against measurements on dense films and bulk glasses of oxides and oxynitrides, this method's mean error, and its root-mean-square error in a change, were: density 1% low and 5% (45 cases); Young's modulus 18% low and 21% (29 cases); index 1% high and 3% (34 cases); dielectric constant κ 3% low and 37% (76 cases); Tauc gap 13% low and 23% (31 cases, and 1 with no value). Over amorphous materials of all sorts, they were 1% high and 2% for 50 bond lengths, and 1% high and 13% for 53 coordination numbers. No formation energy or thermal conductivity was compared.", "properties": {"density": {"bar": "met", "least_change_taken_as_resolved": "12%"}, "Young's modulus": {"bar": "missed, with an error in a change of 21% (23% among films), against a bar of 11% and 64% for predicting no change", "least_change_taken_as_resolved": "26%"}, "refractive index": {"bar": "missed, with an error in a change of 4.1% among films, against a bar of 3.5% and 19% for predicting no change", "least_change_taken_as_resolved": "7%"}, "dielectric constant κ": {"bar": "missed, with an error in a change of 37% (45% among films), against a bar of 15% and 90% for predicting no change", "least_change_taken_as_resolved": "57%"}, "Tauc gap": {"bar": "missed, with an error in a change of 23%, against a bar of 9% and 39% for predicting no change", "least_change_taken_as_resolved": "26%"}, "mean bond length": {"bar": "missed, with an error in a change of 2.7% among films, against a bar of 2% and 22% for predicting no change", "least_change_taken_as_resolved": "4%"}, "mean coordination number": {"bar": "missed, with an error in a change of 13% (15% among films), against a bar of 10% and 69% for predicting no change", "least_change_taken_as_resolved": "17%"}}}, "atoms_in_the_cell": {"Hf": 10, "Mg": 7, "O": 65, "Ti": 19}, "density_g_per_cm3": 5.403, "youngs_modulus_gpa": 120.641, "mean_coordination": 5.694, "mean_bond_length_angstrom": 2.014, "formation_energy_ev_per_atom": -3.368, "bulk_modulus_gpa": 109.895, "shear_modulus_gpa": 45.8, "failures": [], "structure_from_the_learned_potential": {"cubic_cell_side_angstrom": 10.628, "positions_angstrom": {"Hf": [[9.347, 1.694, 5.126], [5.28, 1.839, 10.037], [1.173, 6.698, 5.094], [5.902, 8.196, 3.633], [9.083, 5.039, 5.108], [7.818, 9.371, 0.406], [4.091, 7.048, 6.085], [9.386, 8.864, 4.428], [1.292, 10.122, 6.387], [0.022, 5.254, 8.133]], "Mg": [[7.684, 3.986, 8.271], [6.937, 7.94, 6.613], [0.426, 7.384, 1.332], [2.461, 1.758, 1.71], [2.077, 8.093, 8.726], [1.538, 3.06, 5.889], [5.802, 4.6, 1.949]], "O": [[3.691, 5.448, 7.157], [6.753, 9.677, 7.517], [6.196, 4.384, 6.838], [0.924, 9.712, 8.341], [0.971, 3.187, 1.307], [2.183, 2.076, 7.68], [3.824, 2.98, 5.637], [8.975, 7.451, 0.271], [6.441, 5.339, 9.075], [5.034, 7.9, 7.632], [4.023, 1.978, 3.018], [1.08, 4.112, 9.533], [9.141, 9.629, 9.321], [3.623, 4.533, 2.011], [7.248, 8.231, 2.066], [7.169, 5.679, 0.93], [4.403, 0.373, 0.786], [8.268, 7.31, 8.025], [4.512, 2.98, 8.45], [1.2, 8.838, 0.166], [10.343, 3.442, 5.12], [3.655, 8.903, 9.655], [8.834, 2.491, 0.667], [1.915, 0.59, 10.449], [3.184, 0.132, 6.129], [0.574, 1.192, 5.738], [1.129, 5.103, 6.485], [6.529, 8.063, 9.993], [4.653, 0.453, 8.443], [5.506, 4.015, 3.876], [9.551, 2.504, 3.08], [9.741, 7.798, 2.772], [9.813, 9.413, 6.449], [5.377, 10.142, 3.293], [9.79, 5.036, 1.598], [3.894, 8.408, 4.465], [1.709, 7.419, 3.163], [9.694, 10.44, 0.966], [5.081, 6.565, 2.59], [10.596, 1.604, 9.422], [2.18, 10.518, 2.35], [7.907, 5.799, 3.63], [9.836, 6.984, 5.561], [6.568, 10.586, 9.892], [7.269, 0.408, 1.753], [0.331, 7.134, 8.569], [3.439, 8.37, 1.828], [9.111, 4.832, 9.587], [6.961, 2.29, 8.938], [0.987, 9.124, 4.633], [3.822, 5.295, 9.875], [3.188, 2.698, 10.599], [5.861, 1.551, 6.349], [5.868, 6.92, 5.281], [0.143, 5.404, 3.856], [9.032, 4.734, 7.08], [3.069, 5.71, 4.399], [5.832, 2.644, 1.146], [9.174, 0.16, 3.781], [7.822, 3.204, 5.025], [7.495, 8.721, 4.837], [8.523, 1.267, 6.901], [2.181, 7.866, 6.603], [1.921, 6.1, 1.017], [1.841, 3.115, 3.771]], "Ti": [[5.41, 9.222, 8.886], [9.964, 3.807, 0.292], [9.654, 8.446, 8.008], [8.38, 6.592, 2.091], [2.534, 9.117, 3.428], [2.882, 9.598, 0.58], [8.894, 1.14, 1.946], [0.284, 3.753, 3.06], [2.645, 4.573, 0.329], [0.19, 10.456, 9.987], [4.003, 1.469, 7.001], [3.287, 6.4, 2.546], [7.585, 6.477, 9.925], [4.799, 4.757, 8.331], [3.686, 3.598, 3.881], [7.042, 0.841, 7.738], [1.714, 2.206, 9.398], [5.364, 0.936, 2.234], [6.064, 3.275, 5.506]]}}, "structure_relaxed_by_dft": {"cubic_cell_side_angstrom": 10.626, "positions_angstrom": {"Hf": [[9.368, 1.691, 5.108], [5.284, 1.831, 10.032], [1.17, 6.709, 5.084], [5.897, 8.203, 3.64], [9.085, 5.04, 5.111], [7.814, 9.373, 0.417], [4.077, 7.063, 6.094], [9.381, 8.858, 4.433], [1.296, 10.109, 6.389], [0.014, 5.255, 8.136]], "Mg": [[7.683, 3.983, 8.269], [6.915, 7.934, 6.624], [0.434, 7.401, 1.339], [2.447, 1.764, 1.707], [2.057, 8.106, 8.749], [1.548, 3.07, 5.879], [5.794, 4.606, 1.951]], "O": [[3.699, 5.434, 7.136], [6.761, 9.672, 7.536], [6.209, 4.371, 6.837], [0.923, 9.724, 8.34], [0.971, 3.185, 1.304], [2.182, 2.08, 7.67], [3.811, 2.967, 5.635], [8.976, 7.442, 0.287], [6.443, 5.328, 9.079], [5.036, 7.904, 7.633], [4.0, 1.988, 3.005], [1.07, 4.111, 9.529], [9.138, 9.608, 9.328], [3.638, 4.541, 2.006], [7.24, 8.235, 2.072], [7.162, 5.683, 0.935], [4.407, 0.374, 0.793], [8.267, 7.294, 8.018], [4.517, 2.976, 8.448], [1.208, 8.83, 0.155], [10.35, 3.45, 5.098], [3.655, 8.909, 9.656], [8.839, 2.473, 0.66], [1.918, 0.59, 10.447], [3.189, 0.124, 6.129], [0.59, 1.186, 5.715], [1.111, 5.114, 6.479], [6.543, 8.059, 9.988], [4.64, 0.448, 8.449], [5.51, 4.003, 3.874], [9.563, 2.49, 3.077], [9.737, 7.792, 2.776], [9.824, 9.405, 6.447], [5.371, 10.157, 3.308], [9.777, 5.013, 1.608], [3.884, 8.402, 4.459], [1.7, 7.431, 3.14], [9.69, 10.429, 0.961], [5.078, 6.571, 2.594], [10.592, 1.598, 9.424], [2.174, 10.529, 2.341], [7.898, 5.801, 3.637], [9.831, 6.985, 5.558], [6.554, 10.576, 9.908], [7.269, 0.407, 1.751], [0.327, 7.134, 8.579], [3.441, 8.383, 1.828], [9.1, 4.837, 9.585], [6.969, 2.276, 8.926], [0.986, 9.106, 4.629], [3.821, 5.291, 9.865], [3.178, 2.699, 10.598], [5.865, 1.547, 6.345], [5.852, 6.918, 5.279], [0.145, 5.417, 3.851], [9.039, 4.703, 7.074], [3.058, 5.719, 4.4], [5.831, 2.644, 1.14], [9.176, 0.152, 3.779], [7.833, 3.194, 5.021], [7.489, 8.72, 4.849], [8.545, 1.265, 6.889], [2.172, 7.881, 6.614], [1.908, 6.091, 1.028], [1.848, 3.146, 3.764]], "Ti": [[5.42, 9.228, 8.898], [9.958, 3.799, 0.29], [9.648, 8.44, 8.005], [8.375, 6.588, 2.099], [2.526, 9.129, 3.42], [2.886, 9.611, 0.572], [8.898, 1.131, 1.95], [0.281, 3.77, 3.051], [2.653, 4.571, 0.334], [0.188, 10.452, 9.987], [4.005, 1.461, 6.999], [3.281, 6.417, 2.544], [7.59, 6.47, 9.922], [4.802, 4.755, 8.321], [3.685, 3.606, 3.891], [7.066, 0.843, 7.723], [1.716, 2.207, 9.391], [5.355, 0.953, 2.245], [6.081, 3.265, 5.5]]}}, "run_times": ["melt and quench on the learned potential PET-MAD-S 1.6 (with VASP's single points, to correct its pressure), 6 runs (98 to 101 atoms): 5,715 to 6,112 s each on 4 vCPUs (AMD EPYC).", "r²SCAN+rVV10 relaxation in VASP, 6 runs (98 to 101 atoms): 290 to 2,368 s each on 16 vCPUs (AMD EPYC, Intel Xeon).", "r²SCAN response to a field in VASP, 4 runs (98 to 101 atoms): 852 to 1,739 s each on 16 vCPUs (AMD EPYC, Intel Xeon).", "r²SCAN+rVV10 force constants in VASP, 4 runs (98 to 101 atoms): 692 to 1,055 s each on 16 vCPUs (AMD EPYC, Intel Xeon).", "r²SCAN+rVV10 elastic constants in VASP, 6 runs (98 to 101 atoms): 1,073 to 1,873 s each on 16 vCPUs (AMD EPYC, Intel Xeon).", "HSE06 levels in VASP, 4 runs (98 to 101 atoms): 254 to 277 s each on 16 vCPUs (AMD EPYC).", "r²SCAN optical spectrum in VASP, 4 runs (98 to 101 atoms): 528 to 1,312 s each on 16 vCPUs (AMD EPYC, Intel Xeon)."]}